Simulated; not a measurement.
{"formula": "SrRh3Sb2", "space_group": "C2/m", "property": "relaxed structure and formation energy", "method": {"name": "r²SCAN", "program": "dft", "known_error": "On compounds other than oxides and halides in our tests, it missed measured formation enthalpies by 0.06 eV per atom and volumes by 1.6% on average."}, "notes": ["A learned potential took the relaxation's first steps, and DFT finished it. No distortion of lower symmetry was looked for, except any that an order of spins or orbitals brings, so the crystal may be unstable against one.", "The values with spin–orbit coupling rest on a further run, with no atom moved. All the others leave it out.", "The hull is built from a list of measured and predicted phases of these elements, in the same method. Most of those were relaxed by a learned potential and then loosely by DFT, which in a few left the potential's cell as it was.", "In our tests the cohesive energies of 22 transition metals missed by 0.4 eV per atom on average, and a compound carries its elements' errors in proportion.", "The states at the Fermi level are averaged over about 0.1 eV.", "A label such as Sr1 counts that element's sites, in the structure's order.", "Our list of phases has no other structure of this formula, so none was compared."], "structure": {"cell": {"a": 17.252, "b": 4.23, "c": 10.403, "beta": 106.78}, "sites": [["Sr", "2a", 0, 0, 0], ["Sr", "4i", 0.1625, 0, 0.7059], ["Rh", "2d", 0, 0.5, 0.5], ["Rh", "4i", 0.045, 0, 0.3342], ["Rh", "4i", 0.214, 0, 0.3927], ["Rh", "4i", 0.3207, 0, 0.0353], ["Rh", "4i", 0.3773, 0, 0.7932], ["Sb", "4i", 0.1929, 0, 0.1261], ["Sb", "4i", 0.3596, 0, 0.5428], ["Sb", "4i", 0.4646, 0, 0.2235]], "relaxed_in": "r²SCAN", "before_relaxation": {"source": "a calculated one from the Alexandria database", "space_group": "C2/m", "cell": {"a": 17.379, "b": 4.262, "c": 10.466, "beta": 106.96}, "sites": [["Sr", "2a", 0, 0, 0], ["Sr", "4i", 0.1627, 0, 0.7053], ["Rh", "2d", 0, 0.5, 0.5], ["Rh", "4i", 0.0442, 0, 0.3342], ["Rh", "4i", 0.2139, 0, 0.3922], ["Rh", "4i", 0.3202, 0, 0.0351], ["Rh", "4i", 0.378, 0, 0.7947], ["Sb", "4i", 0.1927, 0, 0.1259], ["Sb", "4i", 0.3597, 0, 0.5431], ["Sb", "4i", 0.4638, 0, 0.2228]]}}, "values": {"formation_energy_eV_per_atom": -0.67, "energy_above_hull_meV_per_atom": 0, "cohesive_energy_eV_per_atom": 4.54, "band_gap_eV": 0.0, "states_at_fermi_level_per_eV_per_atom": 0.5, "unenhanced_sommerfeld_coefficient_mJ_per_K2_per_mol_of_atoms": 1.17, "density_g_per_cm3": 8.77, "volume_Å3_per_atom": 20.19, "magnetic_order": "none", "formation_energy_with_spin_orbit_eV_per_atom": -0.665, "band_gap_with_spin_orbit_eV": 0.0, "states_at_fermi_level_with_spin_orbit_per_eV_per_atom": 0.5, "dimensions_of_bonding": 3, "is_polar": false, "nearest_neighbours_Å": {"Rh–Sb": 2.53, "Sr–Sb": 3.21}, "neighbours": {"Sr1": "6 Sb (2 at 3.21 and 4 at 3.33 Å) and 6 Rh (4 at 3.31 and 2 at 3.34 Å)", "Sr2": "6 Sb (4 at 3.28 and 2 at 3.35 Å) and 11 Rh at 3.37 to 3.81 Å", "Rh1": "4 Sb (2 at 2.59 and 2 at 2.76 Å), 4 Rh at 2.97 Å and 4 Sr at 3.67 Å", "Rh2 and Rh5": "4 Sb at 2.53 to 2.78 Å, 5 Rh at 2.80 to 3.01 Å and 3 Sr at 3.31 to 3.81 Å [more Sb from 3.79 Å]", "Rh3": "4 Sb (1 at 2.55, 2 at 2.65 and 1 at 2.69 Å), 5 Rh (1 at 2.80, 2 at 2.99 and 2 at 3.07 Å) and 3 Sr (2 at 3.37 and 1 at 3.62 Å)", "Rh4": "4 Sb (1 at 2.64, 2 at 2.67 and 1 at 2.68 Å), 3 Rh (1 at 2.95 and 2 at 3.15 Å) and 3 Sr (2 at 3.37 and 1 at 3.71 Å)", "Sb1": "6 Rh (1 at 2.64, 2 at 2.67 and 3 at 2.69 Å) and 3 Sr (1 at 3.21 and 2 at 3.35 Å)", "Sb2": "7 Rh at 2.53 to 2.76 Å and 2 Sr at 3.28 Å", "Sb3": "5 Rh at 2.61 to 2.78 Å, 4 Sr (2 at 3.28 and 2 at 3.33 Å) and 1 Sb at 3.29 Å"}, "lowest_mixture_of_other_formulas": [{"formula": "Sr2Rh12Sb7", "space_group": "P-6", "share_of_atoms": 0.7, "formation_energy_eV_per_atom": -0.578, "structure_is_from": "Alexandria"}, {"formula": "SrRhSb", "space_group": "P2_1/c", "share_of_atoms": 0.3, "formation_energy_eV_per_atom": -0.875, "structure_is_from": "Alexandria"}], "energy_above_that_mixture_meV_per_atom": -3}, "notes_on_the_results": {"notes": ["The formation energy is relative to fcc Sr (ferromagnetic in r²SCAN, unlike the real metal; the moments lower it by about 8 meV per atom), fcc Rh and rhombohedral Sb.", "The relaxed crystal is itself among the listed phases, one from Alexandria.", "No lower state came from starting with parallel or opposed spins."]}, "run_times": {"relaxation_and_ground_state": ["The learned potential PET-MAD, first guess at the structure, which DFT may not use (18 atoms): 13 s on 4 vCPUs (AMD EPYC).", "r²SCAN single point (18 atoms, 36 k-points, spin-polarised): 94 s on 4 vCPUs (Intel Xeon).", "r²SCAN single point, 12 runs (18 atoms): from 10 s (120 k-points, light settings) to 86 s (120 k-points, spin-polarised, light settings) on 16 vCPUs, summing to 9.9 min.", "r²SCAN relaxation (18 atoms, 120 k-points, 6 steps): 2.2 min on 16 vCPUs (Intel Xeon).", "r²SCAN single point with band energies (18 atoms, 144 k-points, bands at 204 k-points): 45 s on 16 vCPUs (AMD EPYC).", "r²SCAN single point with density of states (18 atoms, 60 k-points, 480-point k-mesh for the density of states): 46 s on 16 vCPUs (Intel Xeon).", "r²SCAN+SOC single point with density of states (18 atoms, 60 k-points, 480-point k-mesh for the density of states): 23 min on 16 vCPUs (AMD EPYC).", "Together these used 10 vCPU-hours."]}}